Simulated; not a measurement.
{"material": "amorphous Mg₀.₈Si₀.₂O₁.₂ on monolayer MoSe₂", "family": "amorphous insulators on monolayer channels", "design": {"channel": "MoSe2", "host": "Mg", "guest": "Si", "share": 0.2, "nitrogen": 0}, "what": "one periodic stack of amorphous Mg₀.₈Si₀.₂O₁.₂ and monolayer MoSe₂, with two interfaces", "formula": "Mg56Mo12H8O88Se24Si14", "method": "A stack is periodic, with one perfect trigonal prismatic sheet of 12 formula units between the two faces of a film of the insulator. The film was melted and quenched alone by the learned potential PET-MAD, with every mass set to 25 u, and four hydrogens on each face, which extra anions balance (two H₂O in an oxide). Restraints kept it within 21 Å, the anions apart, and each hydrogen on an anion near its face. That potential, with D3's dispersion, laid the sheet on the film and set the stack's height. Then r²SCAN+rVV10 relaxed its atoms for up to about eight steps at Γ, and r²SCAN at one other k-point lined up the sheet and the film's middle by the potentials at their atoms. The insulator's edges are medians over 6 cells of the glass alone, which PET-MAD quenched and r²SCAN relaxed. They are from PBE0 with 1/ε∞ of exact exchange, in one snapshot of PET-MAD's zero-point and 300 K vibrations. The sheet is cut from the 2H crystal, as r²SCAN+rVV10 relaxes that. Its edges are the free sheet's in HSE06, each moved as spin–orbit coupling moves r²SCAN's. The code is our DFT code, but for the crystal, the spin–orbit shifts and the glass's ε∞, which are VASP's.", "check_against_measurements": {"summary": "This method failed its check, against 20 barriers for holes by photoemission on MoS₂ and WS₂ of one or more layers. A change of insulator was 1.31 eV off (root mean square), where 0.5 was allowed and predicting no change gives 1.28. The values were 1.0 eV off, and the worst, one each of TiO₂ and ZnO, 2.5 eV. Three changes of channel on silica were 0.95 eV off, against 0.57. Six conduction edges by internal photoemission were from 0.4 eV too low to 1.4 eV too high. These figures are from before hydrogen was tethered to the anions in the melt. The channel's gap, which the barrier for electrons subtracts, is unchecked, as are the density, the permittivity and the bonds.", "properties": {}}, "caveats": ["The barriers rest on the dipoles of the film's faces, which the potential and the assumed amount of hydrogen set, and the standard errors leave that out. The potential feels no long-range field, and nothing keeps a film unpolarised. So a stack's barriers are for the film's middle, between faces whose own can differ by 2 eV. An insulator that is grown on a sheet may meet it quite differently, and its screening of the sheet's gap isn't included.", "A stack has a gap if r²SCAN gives it over 0.3 eV at its one k-point. The others are averaged in, and the mean is unsound if they are the majority.", "By our own rule, a cell is partly crystallised if its cations' strongest Bragg peak is over half a perfect crystal's. Glassy ones have 0.15 to 0.4 of it, and some lie between.", "The hybrid's gaps of these glasses can miss those of real films by about 2 eV either way. Silica's is 9.9 eV against a measured 8.9 (Afanas'ev and Stesmans, 2000).", "The quick quench leaves defects in some films, such as molecules of water, or silicon with under four anions."], "this_stack": {"electron_barrier_ev": 3.109, "hole_barrier_ev": 1.704, "r2scan_gap_at_one_k_point_ev": 1.328}, "mean_of_all_stacks": {"electron_barrier_ev": 2.784, "hole_barrier_ev": 2.032, "percent_with_a_gap": 100.0}, "partly_crystallised": false, "strongest_bragg_peak_of_the_cations": 0.178, "closest_pair_across_without_hydrogen": {"atoms": "Se–Mg", "angstrom": 2.68}, "hydrogens_on_no_anion": 0, "oxygens_with_two_or_more_hydrogens": 0, "silicons_with_under_four_anions": 0, "quench_ps": 15.0, "structure_from_learned_potential": {"lattice_angstrom": [[11.46, 0.0, 0.0], [-5.73, 9.924, 0.0], [0.0, 0.0, 25.835]], "sites_fractional": [["Mo", 0.2091, 0.6598, 0.0628], ["Se", 0.8733, 0.3254, 0.0004], ["Se", 0.8783, 0.3299, 0.1289], ["Mo", 0.3727, 0.9919, 0.0646], ["Se", 0.04, 0.6604, 0.9994], ["Se", 0.0435, 0.6599, 0.1265], ["Mo", 0.21, 0.1606, 0.0636], ["Se", 0.8754, 0.8283, 0.0001], ["Se", 0.8765, 0.8277, 0.129], ["Mo", 0.3767, 0.4942, 0.0641], ["Se", 0.0421, 0.1604, 0.9999], ["Se", 0.0456, 0.1627, 0.1275], ["Mo", 0.542, 0.8269, 0.0648], ["Se", 0.2096, 0.4924, 0.9995], ["Se", 0.2104, 0.495, 0.1273], ["Mo", 0.542, 0.3283, 0.0652], ["Se", 0.2084, 0.9933, 0.9997], ["Se", 0.207, 0.9937, 0.1282], ["Mo", 0.7098, 0.6616, 0.0645], ["Se", 0.3774, 0.3276, 0.9998], ["Se", 0.3743, 0.3275, 0.1286], ["Mo", 0.8774, 0.9943, 0.0651], ["Se", 0.5435, 0.6616, 0.0003], ["Se", 0.5422, 0.6604, 0.1285], ["Mo", 0.7095, 0.1606, 0.0663], ["Se", 0.3767, 0.8276, 0.9996], ["Se", 0.3736, 0.8255, 0.1279], ["Mo", 0.8741, 0.4936, 0.0638], ["Se", 0.5427, 0.1594, 0.0031], ["Se", 0.5393, 0.1596, 0.1288], ["Mo", 0.0415, 0.8278, 0.0639], ["Se", 0.707, 0.4933, 0.0004], ["Se", 0.7095, 0.4956, 0.1286], ["Mo", 0.043, 0.3279, 0.0639], ["Se", 0.7104, 0.9949, 0.0026], ["Se", 0.7098, 0.9923, 0.1289], ["O", 0.0705, 0.6297, 0.6963], ["Si", 0.7626, 0.1059, 0.4707], ["Mg", 0.7578, 0.7414, 0.5815], ["O", 0.4862, 0.7607, 0.4327], ["Si", 0.8827, 0.0322, 0.7479], ["O", 0.4977, 0.3758, 0.2802], ["Mg", 0.5091, 0.7745, 0.5565], ["Mg", 0.9362, 0.271, 0.7878], ["Mg", 0.281, 0.3993, 0.8076], ["O", 0.2761, 0.0845, 0.3573], ["Mg", 0.9185, 0.5209, 0.7445], ["Mg", 0.1584, 0.3075, 0.6888], ["O", 0.6593, 0.5955, 0.4489], ["O", 0.1776, 0.199, 0.6307], ["O", 0.7873, 0.4319, 0.4829], ["Mg", 0.9935, 0.0422, 0.4953], ["Mg", 0.501, 0.7571, 0.3548], ["O", 0.1645, 0.8053, 0.52], ["O", 0.0996, 0.3511, 0.8332], ["O", 0.3156, 0.6461, 0.5328], ["Mg", 0.6491, 0.2283, 0.7511], ["Mg", 0.5788, 0.5096, 0.3823], ["Mg", 0.2627, 0.3119, 0.4552], ["O", 0.2817, 0.9076, 0.4303], ["O", 0.7677, 0.7935, 0.3874], ["O", 0.7324, 0.684, 0.6536], ["O", 0.5834, 0.6024, 0.7335], ["Mg", 0.1216, 0.5855, 0.3713], ["O", 0.448, 0.1764, 0.596], ["O", 0.4473, 0.9093, 0.3439], ["Si", 0.2091, 0.8724, 0.8178], ["Si", 0.1261, 0.504, 0.835], ["O", 0.7858, 0.9801, 0.4859], ["Si", 0.2386, 0.5562, 0.265], ["O", 0.0117, 0.7657, 0.4394], ["Mg", 0.639, 0.0891, 0.3515], ["O", 0.4853, 0.5835, 0.3453], ["Mg", 0.2958, 0.0946, 0.4343], ["O", 0.8364, 0.325, 0.7413], ["O", 0.2457, 0.8232, 0.7625], ["O", 0.8307, 0.6298, 0.7407], ["Mg", 0.5803, 0.9646, 0.7318], ["Mg", 0.32, 0.5954, 0.4591], ["Mg", 0.721, 0.9249, 0.8491], ["Mg", 0.6345, 0.2559, 0.4462], ["Mg", 0.4532, 0.9094, 0.4243], ["O", 0.7914, 0.1298, 0.6137], ["O", 0.9529, 0.4289, 0.3838], ["O", 0.7461, 0.3693, 0.5841], ["O", 0.1416, 0.5871, 0.8878], ["Mg", 0.8404, 0.2246, 0.6786], ["O", 0.5186, 0.2691, 0.776], ["O", 0.0387, 0.4538, 0.5318], ["O", 0.4596, 0.1703, 0.483], ["Si", 0.5645, 0.5528, 0.4992], ["Mg", 0.7903, 0.3729, 0.3416], ["O", 0.4017, 0.3418, 0.3968], ["O", 0.2003, 0.4992, 0.6981], ["O", 0.5988, 0.4547, 0.5364], ["Mg", 0.8752, 0.2932, 0.5708], ["Mg", 0.9967, 0.2614, 0.2834], ["O", 0.8102, 0.2012, 0.3136], ["O", 0.9266, 0.9061, 0.5561], ["Si", 0.7596, 0.4762, 0.5402], ["Mg", 0.8293, 0.6167, 0.2896], ["O", 0.247, 0.2294, 0.531], ["Mg", 0.3935, 0.074, 0.7593], ["Mg", 0.4679, 0.3883, 0.7443], ["O", 0.6589, 0.8511, 0.6079], ["Mg", 0.9019, 0.7886, 0.7914], ["O", 0.9774, 0.9643, 0.7532], ["Mg", 0.5736, 0.3718, 0.8419], ["Mg", 0.1685, 0.8403, 0.6927], ["O", 0.8489, 0.6327, 0.5556], ["O", 0.0825, 0.4428, 0.2483], ["O", 0.6495, 0.0194, 0.89], ["O", 0.6247, 0.4236, 0.6878], ["O", 0.1139, 0.2595, 0.337], ["Mg", 0.9684, 0.6006, 0.8662], ["O", 0.3185, 0.879, 0.8608], ["O", 0.0484, 0.7747, 0.831], ["Mg", 0.2663, 0.0795, 0.631], ["O", 0.6054, 0.24, 0.369], ["O", 0.7884, 0.4317, 0.2621], ["O", 0.5176, 0.7478, 0.8628], ["Mg", 0.518, 0.0961, 0.542], ["O", 0.2142, 0.4127, 0.5839], ["Mg", 0.4441, 0.2467, 0.3432], ["Mg", 0.269, 0.9181, 0.35], ["Si", 0.1823, 0.5257, 0.5603], ["Si", 0.1437, 0.7582, 0.2722], ["Mg", 0.0241, 0.807, 0.5628], ["Mg", 0.6066, 0.9917, 0.6273], ["Mg", 0.4092, 0.8926, 0.2666], ["O", 0.9425, 0.9518, 0.3185], ["O", 0.2469, 0.5637, 0.3277], ["O", 0.8459, 0.0749, 0.8037], ["O", 0.4657, 0.7954, 0.6994], ["O", 0.2665, 0.0415, 0.7036], ["Mg", 0.9538, 0.4931, 0.2219], ["Mg", 0.2961, 0.4271, 0.3586], ["O", 0.5794, 0.0162, 0.2382], ["O", 0.2758, 0.5905, 0.8068], ["O", 0.9976, 0.6749, 0.2457], ["O", 0.731, 0.7138, 0.2847], ["Mg", 0.5057, 0.0444, 0.8592], ["O", 0.6166, 0.128, 0.6832], ["Mg", 0.2708, 0.8095, 0.5786], ["O", 0.4669, 0.9203, 0.5713], ["Mg", 0.2977, 0.6814, 0.7369], ["O", 0.9195, 0.115, 0.2324], ["Mg", 0.6209, 0.7678, 0.6798], ["O", 0.9946, 0.4973, 0.809], ["O", 0.6775, 0.8976, 0.3183], ["Si", 0.157, 0.2503, 0.5743], ["O", 0.2514, 0.9164, 0.2676], ["Mg", 0.0199, 0.2983, 0.3923], ["Mg", 0.7494, 0.0436, 0.2663], ["Si", 0.7012, 0.5844, 0.7017], ["O", 0.2421, 0.0259, 0.8088], ["Mg", 0.8409, 0.0116, 0.5803], ["Mg", 0.8378, 0.6695, 0.4119], ["Mg", 0.5796, 0.6463, 0.8099], ["Si", 0.7866, 0.8423, 0.3267], ["O", 0.6157, 0.699, 0.5259], ["O", 0.1978, 0.4259, 0.4244], ["Mg", 0.9663, 0.4441, 0.4613], ["O", 0.5422, 0.0485, 0.7862], ["O", 0.9714, 0.1829, 0.7201], ["O", 0.7694, 0.5282, 0.8613], ["O", 0.0051, 0.1778, 0.5516], ["O", 0.7402, 0.9422, 0.7183], ["O", 0.7069, 0.1617, 0.5168], ["Mg", 0.1026, 0.0862, 0.3583], ["O", 0.7574, 0.7818, 0.8304], ["Mg", 0.6079, 0.2802, 0.6398], ["O", 0.1277, 0.1121, 0.4386], ["O", 0.9779, 0.3874, 0.642], ["O", 0.3638, 0.5504, 0.2412], ["O", 0.1684, 0.8775, 0.6184], ["O", 0.4079, 0.4785, 0.4893], ["O", 0.1628, 0.6455, 0.4434], ["O", 0.7602, 0.5347, 0.3573], ["O", 0.9022, 0.2317, 0.4516], ["O", 0.1801, 0.6171, 0.6105], ["Si", 0.0993, 0.5272, 0.6625], ["O", 0.5481, 0.2224, 0.8842], ["O", 0.641, 0.0597, 0.4274], ["Si", 0.1488, 0.7772, 0.4586], ["O", 0.2654, 0.2947, 0.7457], ["O", 0.4661, 0.4571, 0.8236], ["O", 0.2472, 0.703, 0.2484], ["Mg", 0.5273, 0.5696, 0.2748], ["O", 0.1222, 0.7322, 0.334], ["Mg", 0.6741, 0.7982, 0.4509], ["Mg", 0.4305, 0.2741, 0.5378], ["Mg", 0.3351, 0.7224, 0.8704], ["Mg", 0.1732, 0.0948, 0.7534], ["H", 0.6942, 0.3756, 0.2538], ["H", 0.5802, 0.0712, 0.2099], ["H", 0.4368, 0.3275, 0.2522], ["H", 0.9587, 0.0561, 0.2356], ["H", 0.7124, 0.1006, 0.9076], ["H", 0.5748, 0.2407, 0.9198], ["H", 0.7599, 0.6079, 0.8637], ["H", 0.5473, 0.7274, 0.8949]]}, "structure_after_r2scan": {"lattice_angstrom": [[11.46, 0.0, 0.0], [-5.73, 9.924, 0.0], [0.0, 0.0, 25.835]], "sites_fractional": [["Mo", 0.2013, 0.5808, 0.0617], ["Se", 0.8653, 0.2475, 0.9976], ["Se", 0.8668, 0.2494, 0.1267], ["Mo", 0.3643, 0.9135, 0.0622], ["Se", 0.0314, 0.5821, 0.9987], ["Se", 0.0326, 0.5807, 0.1245], ["Mo", 0.2008, 0.0819, 0.062], ["Se", 0.8669, 0.7498, 0.9975], ["Se", 0.8661, 0.7491, 0.1272], ["Mo", 0.3662, 0.4153, 0.0622], ["Se", 0.0335, 0.082, 0.9979], ["Se", 0.0348, 0.0831, 0.1259], ["Mo", 0.5342, 0.7492, 0.0621], ["Se", 0.2003, 0.4151, 0.9971], ["Se", 0.2003, 0.4149, 0.1267], ["Mo", 0.532, 0.2488, 0.0627], ["Se", 0.1991, 0.9151, 0.9974], ["Se", 0.1993, 0.9154, 0.127], ["Mo", 0.7007, 0.5831, 0.0621], ["Se", 0.3666, 0.2488, 0.9977], ["Se", 0.3658, 0.2489, 0.1269], ["Mo", 0.8667, 0.9151, 0.0626], ["Se", 0.5337, 0.5823, 0.9976], ["Se", 0.5339, 0.5824, 0.1265], ["Mo", 0.7, 0.0815, 0.0627], ["Se", 0.3669, 0.7483, 0.9973], ["Se", 0.3673, 0.7477, 0.1261], ["Mo", 0.8635, 0.4129, 0.0617], ["Se", 0.532, 0.081, 0.9991], ["Se", 0.5314, 0.0807, 0.1267], ["Mo", 0.0325, 0.7507, 0.0625], ["Se", 0.6985, 0.4153, 0.998], ["Se", 0.6991, 0.4157, 0.1267], ["Mo", 0.0336, 0.2498, 0.062], ["Se", 0.7012, 0.9157, 0.9982], ["Se", 0.7001, 0.9151, 0.1272], ["O", 0.0729, 0.6463, 0.698], ["Si", 0.7611, 0.1221, 0.4686], ["Mg", 0.7547, 0.7554, 0.5812], ["O", 0.4851, 0.7736, 0.4311], ["Si", 0.8811, 0.0458, 0.7491], ["O", 0.5083, 0.3892, 0.2766], ["Mg", 0.5075, 0.7906, 0.5567], ["Mg", 0.9361, 0.2847, 0.7884], ["Mg", 0.2806, 0.414, 0.8081], ["O", 0.2684, 0.0985, 0.3538], ["Mg", 0.9174, 0.534, 0.7445], ["Mg", 0.158, 0.3206, 0.6892], ["O", 0.6553, 0.6093, 0.449], ["O", 0.1722, 0.2105, 0.6305], ["O", 0.7856, 0.4481, 0.4812], ["Mg", 0.9889, 0.0563, 0.4938], ["Mg", 0.4798, 0.7543, 0.3531], ["O", 0.1663, 0.8253, 0.5201], ["O", 0.0987, 0.3643, 0.8342], ["O", 0.3153, 0.6611, 0.5337], ["Mg", 0.6471, 0.242, 0.7519], ["Mg", 0.5791, 0.5138, 0.3842], ["Mg", 0.2525, 0.327, 0.4556], ["O", 0.285, 0.9319, 0.4298], ["O", 0.7846, 0.8105, 0.3889], ["O", 0.7316, 0.6984, 0.6541], ["O", 0.5829, 0.6154, 0.7346], ["Mg", 0.1339, 0.6112, 0.3709], ["O", 0.4444, 0.1901, 0.5958], ["O", 0.4421, 0.9239, 0.3448], ["Si", 0.2078, 0.888, 0.8201], ["Si", 0.125, 0.517, 0.836], ["O", 0.7851, 0.9958, 0.4816], ["Si", 0.2613, 0.5904, 0.2645], ["O", 0.0165, 0.78, 0.4376], ["Mg", 0.6397, 0.1059, 0.3473], ["O", 0.491, 0.5906, 0.3459], ["Mg", 0.2977, 0.1209, 0.4314], ["O", 0.8344, 0.3377, 0.743], ["O", 0.2438, 0.8392, 0.7647], ["O", 0.8297, 0.6439, 0.7418], ["Mg", 0.5763, 0.9771, 0.7327], ["Mg", 0.3186, 0.6116, 0.4595], ["Mg", 0.7217, 0.9392, 0.85], ["Mg", 0.6314, 0.267, 0.4448], ["Mg", 0.4539, 0.9245, 0.4229], ["O", 0.7912, 0.1461, 0.6147], ["O", 0.9626, 0.4601, 0.3828], ["O", 0.7412, 0.3818, 0.5822], ["O", 0.1414, 0.5987, 0.8893], ["Mg", 0.8394, 0.2407, 0.6793], ["O", 0.5171, 0.2824, 0.7783], ["O", 0.0391, 0.4708, 0.5313], ["O", 0.459, 0.187, 0.4824], ["Si", 0.5593, 0.5674, 0.4991], ["Mg", 0.7957, 0.3942, 0.3449], ["O", 0.3987, 0.3472, 0.3978], ["O", 0.1943, 0.5095, 0.6987], ["O", 0.5947, 0.469, 0.5357], ["Mg", 0.8728, 0.3075, 0.57], ["Mg", 0.0162, 0.2944, 0.2807], ["O", 0.8421, 0.2219, 0.3247], ["O", 0.9239, 0.9208, 0.5559], ["Si", 0.7554, 0.4901, 0.5387], ["Mg", 0.8547, 0.6436, 0.2942], ["O", 0.2429, 0.2439, 0.5305], ["Mg", 0.3913, 0.0866, 0.7609], ["Mg", 0.4683, 0.4017, 0.7451], ["O", 0.6572, 0.8667, 0.6086], ["Mg", 0.9004, 0.8025, 0.7929], ["O", 0.9756, 0.9777, 0.7547], ["Mg", 0.5699, 0.3834, 0.8441], ["Mg", 0.1641, 0.8549, 0.694], ["O", 0.8455, 0.6467, 0.5545], ["O", 0.1046, 0.4763, 0.2488], ["O", 0.6516, 0.0317, 0.8936], ["O", 0.6248, 0.4374, 0.6888], ["O", 0.1268, 0.2858, 0.3339], ["Mg", 0.9661, 0.6136, 0.8662], ["O", 0.3166, 0.8931, 0.8634], ["O", 0.047, 0.7899, 0.8335], ["Mg", 0.2637, 0.0928, 0.6315], ["O", 0.6067, 0.2574, 0.3659], ["O", 0.8068, 0.4526, 0.2647], ["O", 0.5168, 0.7647, 0.8622], ["Mg", 0.5156, 0.1105, 0.5409], ["O", 0.2096, 0.4258, 0.585], ["Mg", 0.441, 0.2585, 0.3401], ["Mg", 0.2679, 0.9346, 0.3502], ["Si", 0.1813, 0.5412, 0.5609], ["Si", 0.1604, 0.7868, 0.267], ["Mg", 0.0216, 0.8211, 0.5629], ["Mg", 0.6062, 0.0088, 0.6269], ["Mg", 0.4302, 0.9275, 0.2685], ["O", 0.9203, 0.9886, 0.3155], ["O", 0.2731, 0.6047, 0.3274], ["O", 0.8462, 0.0892, 0.8053], ["O", 0.462, 0.806, 0.7016], ["O", 0.2644, 0.0561, 0.705], ["Mg", 0.9712, 0.5206, 0.2246], ["Mg", 0.3, 0.4422, 0.3598], ["O", 0.6178, 0.0656, 0.2607], ["O", 0.2739, 0.6039, 0.8074], ["O", 0.0155, 0.7049, 0.2387], ["O", 0.7451, 0.7289, 0.2858], ["Mg", 0.5065, 0.0569, 0.8614], ["O", 0.6129, 0.1412, 0.6842], ["Mg", 0.2688, 0.8256, 0.5794], ["O", 0.4649, 0.9358, 0.572], ["Mg", 0.2914, 0.6939, 0.7374], ["O", 0.9274, 0.154, 0.2276], ["Mg", 0.6189, 0.7821, 0.6803], ["O", 0.9949, 0.5127, 0.8097], ["O", 0.6611, 0.8907, 0.321], ["Si", 0.1529, 0.2638, 0.5741], ["O", 0.2672, 0.9451, 0.2643], ["Mg", 0.0049, 0.3102, 0.3855], ["Mg", 0.7923, 0.0567, 0.2819], ["Si", 0.7009, 0.5988, 0.7024], ["O", 0.2412, 0.0416, 0.8111], ["Mg", 0.8429, 0.0279, 0.5828], ["Mg", 0.8375, 0.6762, 0.4165], ["Mg", 0.5789, 0.66, 0.8103], ["Si", 0.7804, 0.8501, 0.3292], ["O", 0.612, 0.7136, 0.526], ["O", 0.1938, 0.4439, 0.4219], ["Mg", 0.9693, 0.4596, 0.4603], ["O", 0.5418, 0.062, 0.7882], ["O", 0.9697, 0.1961, 0.7209], ["O", 0.7665, 0.5395, 0.8652], ["O", 0.0012, 0.1931, 0.551], ["O", 0.7375, 0.9548, 0.7204], ["O", 0.7045, 0.1726, 0.5163], ["Mg", 0.0986, 0.1071, 0.3567], ["O", 0.7559, 0.7932, 0.8332], ["Mg", 0.6053, 0.295, 0.639], ["O", 0.1225, 0.1295, 0.4367], ["O", 0.9704, 0.4053, 0.6426], ["O", 0.3842, 0.5809, 0.2403], ["O", 0.1643, 0.8905, 0.6197], ["O", 0.4028, 0.4934, 0.4883], ["O", 0.1777, 0.6733, 0.4426], ["O", 0.7644, 0.5508, 0.3586], ["O", 0.8984, 0.2516, 0.4492], ["O", 0.178, 0.6316, 0.6112], ["Si", 0.0966, 0.5416, 0.6629], ["O", 0.5474, 0.2342, 0.8877], ["O", 0.6394, 0.0791, 0.4253], ["Si", 0.1556, 0.7997, 0.4585], ["O", 0.2654, 0.3091, 0.7465], ["O", 0.465, 0.4715, 0.8257], ["O", 0.2686, 0.7348, 0.2457], ["Mg", 0.5411, 0.5844, 0.276], ["O", 0.1238, 0.7502, 0.3281], ["Mg", 0.6734, 0.8123, 0.4483], ["Mg", 0.4267, 0.2875, 0.5371], ["Mg", 0.3334, 0.7355, 0.8703], ["Mg", 0.1719, 0.1094, 0.755], ["H", 0.7115, 0.4101, 0.2566], ["H", 0.6457, 0.1463, 0.2408], ["H", 0.4481, 0.343, 0.2482], ["H", 0.9749, 0.1055, 0.2223], ["H", 0.7182, 0.1168, 0.908], ["H", 0.5896, 0.2604, 0.921], ["H", 0.7571, 0.6195, 0.8666], ["H", 0.5475, 0.7425, 0.8936]]}, "definitions": "The barrier for holes is the channel's valence edge less the insulator's, and that for electrons is the insulator's conduction edge less the channel's. By our own rule, the glass's valence edge passes over one filled level for every 20 anions, which in oxides usually puts it 0.2 to 0.7 eV under the highest, and with nitrogen can put it further. Its conduction edge passes over up to as many empty levels that are spread over fewer than ten atoms.", "run_times": ["r²SCAN and HSE06 on the channel in our DFT code, 2 runs (3 to 12 atoms): 10 to 58 s each on 16 vCPUs (AMD EPYC).", "melt, quench and vibrations of the glass with PET-MAD, 6 runs (132 atoms): 2,830 to 3,625 s each on 4 vCPUs (AMD EPYC).", "r²SCAN relaxation of the glass in our DFT code, 6 runs (132 atoms): 139 to 285 s each on 16 vCPUs (AMD EPYC, Intel Xeon).", "levels of the glass in our DFT code, once with HSE06 and twice with dielectric-dependent PBE0, 6 runs (132 atoms): 309 to 537 s each on 16 vCPUs (AMD EPYC, Intel Xeon).", "melt and quench of the film with PET-MAD, 16 runs (166 atoms): 2,121 to 3,254 s each on 4 vCPUs (AMD EPYC).", "relaxation of the sheet on the film with PET-MAD and D3, 16 runs (202 atoms): 334 to 892 s each on 4 vCPUs (AMD EPYC, Intel Xeon).", "r²SCAN+rVV10 relaxation of the stack in our DFT code, 16 runs (202 atoms): 70 to 158 s each on 16 vCPUs (AMD EPYC, Intel Xeon)."]}